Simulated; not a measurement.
{"formula": "Ba3CaTiWO9", "space_group": "P6_3mc", "property": "piezoelectric response", "method": {"name": "r²SCAN, from the Berry phases and stresses of strained cells, the Born charges and the vibrations at Γ, at 0 K", "program": "dft", "known_error": "In our tests of r²SCAN on three crystals like wurtzite, d₃₃ was 2 to 20% from the measured one, and a soft crystal's coefficients, or those whose electrons' and atoms' parts largely cancel, can be much further off."}, "notes": ["The values leave out spin–orbit coupling.", "The remaining notes are on the crystal's structure and ground state.", "In a wide-gap oxide of Ti, V, Nb, Ta, Mo or W, the gap in r²SCAN is typically 0 to 15% below the measured edge of absorption, by our tests."], "structure": {"cell": {"a": 5.927, "c": 14.751}, "sites": [["Ba", "2a", 0, 0, 0], ["Ba", "2b", "1/3", "2/3", 0.1365], ["Ba", "2b", "1/3", "2/3", 0.8444], ["Ca", "2a", 0, 0, 0.2436], ["Ti", "2b", "1/3", "2/3", 0.5977], ["W", "2b", "1/3", "2/3", 0.4038], ["O", "6c", 0.1749, 0.8251, 0.6527], ["O", "6c", 0.1781, 0.8219, 0.3379], ["O", "6c", 0.4817, 0.5183, 0.4902]], "relaxed_in": "r²SCAN", "starting_structure": "a calculated one from the Materials Project"}, "values": {"largest_longitudinal_e_C_per_m2": null, "largest_longitudinal_d_pC_per_N": null, "largest_shear_d_pC_per_N": null, "size_of_hydrostatic_d_pC_per_N": null, "largest_longitudinal_g_mV_m_per_N": null, "largest_thickness_coupling_k2_percent": null, "largest_shear_thickness_coupling_k2_percent": null, "largest_clamped_film_e31f_C_per_m2": null, "largest_harvesting_figure_GPa": null, "e_C_per_m2": null, "d_pC_per_N": null}, "ground_state": {"method": "r²SCAN", "program": "dft", "energy_above_hull_meV_per_atom": 20, "magnetic_order": "none"}, "notes_on_the_results": {"notes": ["No reliable coefficients were found. A vibration at Γ is imaginary, at 75i cm⁻¹, so in r²SCAN the crystal would distort, unless zero-point motion or heat holds it. The response to a strain is given only at a minimum. That vibration's kinetic energy is 100% O. Moving the atoms along the vibration at 75i cm⁻¹ would lower the space group to P6_3."]}, "run_times": {"this_property": ["r²SCAN DFPT Γ-point phonons, permittivity and Born charges with their ground state (30 atoms, 32 k-points, further k-points of its own for the field's response): 2.1 min on 16 vCPUs (AMD EPYC)."]}}